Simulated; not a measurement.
{"formula": "CaLa3Co2O8", "space_group": "Cm", "property": "band gap", "method": {"name": "HSE06, without phonons or spin–orbit coupling", "program": "dft", "known_error": "In our tests on 44 magnetic insulators of 3d metals, HSE06 missed the measured gap, mostly an edge of absorption, by 0.7 eV on average, and was usually too wide."}, "notes": ["Whether the gap is direct is judged in the zone of the magnetic cell, which is twice as large as the crystal's primitive cell and folds its bands.", "The remaining notes are on the crystal's structure and ground state.", "r²SCAN+U can choose the wrong magnetic order, or give one to a crystal that really has none.", "With a U, an order of the d orbitals can distort a crystal far more than it really does."], "values": {"band_gap_eV": 1.52, "gap_type": "indirect", "least_direct_gap_eV": 1.78, "sizes_of_the_largest_moments_within_atomic_spheres_μB": {"Co": 2.48}}, "structure": {"cell": {"a": 12.599, "b": 5.347, "c": 5.493, "beta": 90.51}, "sites": [["Ca", "2a", 0, 0, 0], ["La", "2a", 0.2161, 0, 0.4985], ["La", "2a", 0.4979, 0, 0.4685], ["La", "2a", 0.7189, 0, 0.975], ["Co", "2a", 0.3629, 0, 0.9847], ["Co", "2a", 0.8639, 0, 0.4853], ["O", "2a", 0.0363, 0, 0.4276], ["O", "2a", 0.1846, 0, 0.9358], ["O", "2a", 0.5344, 0, 0.029], ["O", "2a", 0.6807, 0, 0.5301], ["O", "4b", 0.3464, 0.2541, 0.2421], ["O", "4b", 0.372, 0.2561, 0.7305]], "relaxed_in": "r²SCAN+U (U = 2.3 eV on Co)", "starting_structure": "a calculated one from the Materials Project"}, "ground_state": {"method": "r²SCAN+U", "program": "dft", "energy_above_hull_meV_per_atom": 11, "band_gap_eV": 0.64, "magnetic_order": "antiferromagnetic"}, "notes_on_the_results": {"notes": ["The remaining notes are on the crystal's structure and ground state.", "The crystal's relaxation began in space group Amm2 with 14 atoms in the primitive cell, and didn't keep that symmetry."]}, "run_times": {"this_property": ["HSE06 single point with band energies (28 atoms, 18 k-points, bands at 7 k-points, spin-polarised): 2.4 min on 16 vCPUs (AMD EPYC)."]}}